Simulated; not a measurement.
{"formula": "CoRuO4", "space_group": "P2_1/c", "property": "Bader charges", "method": {"name": "r²SCAN+U (U = 2.3 eV on Co), with Bader's analysis of the density", "program": "our DFT code", "known_error": "In our tests on over 100 crystals, our DFT code's and VASP's mean charges of an element differed by 0.01 e in the median, and by about 0.3 e at most, in perchlorates, where our DFT code's match a calculation with all the electrons."}, "notes": ["A Bader charge is not an oxidation state: in a salt it's usually smaller, and in an alloy it also counts how the atoms share the space.", "Our own script averages the atoms' charges, and gives any maximum of the density on a bond between two like atoms of a non-metal or metalloid to those atoms.", "The remaining notes are on the crystal's structure and ground state.", "r²SCAN+U can choose the wrong magnetic order, or give one to a crystal that really has none."], "caution": "The crystal's structure or ground state is in some doubt; see the notes after the results.", "structure": {"cell": {"a": 5.414, "b": 4.484, "c": 5.472, "beta": 112.1}, "sites": [["Co", "2a", 0, 0, 0], ["Ru", "2d", 0.5, 0, 0.5], ["O", "4e", 0.1641, 0.202, 0.3649], ["O", "4e", 0.3489, 0.71, 0.6665]], "relaxed_in": "r²SCAN+U (U = 2.3 eV on Co)", "starting_structure": "a calculated one from the Alexandria database"}, "values": {"mean_charges_e": {"Co": 1.76, "Ru": 2.18, "O": -0.98}, "mean_basin_volumes_Å3": {"Co": 7.7, "Ru": 9.7, "O": 11.0}}, "ground_state": {"method": "r²SCAN+U", "program": "our DFT code", "energy_above_hull_meV_per_atom": 38, "magnetic_order": "antiferromagnetic", "kind_of_order_is_decided_in_this_method": false}, "notes_on_the_results": {"notes": ["The remaining notes are on the crystal's structure and ground state.", "Another structure of this formula, one from our own calculations in space group Cmmm, lies 8 meV per atom below the crystal.", "In its magnetic order, a distortion shifts atoms by up to 0.04 Å, which is averaged out in the structure that is given.", "The crystal has moments on Ru, which has no U, and in our tests on such compounds the gap in r²SCAN+U was typically a third of HSE06's.", "The ground state leaves out spin–orbit coupling, which is strong on Ru, and can change or remove the moments, and with them the order and any gap."]}, "run_times": {"this_property": ["Our DFT code, r²SCAN+U single point with Bader charges (24 atoms, 168 k-points, spin-polarised): 2.0 min on 16 vCPUs (AMD EPYC)."]}}